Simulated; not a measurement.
{"formula": "Fe2B", "space_group": "Fddd", "property": "magnetic moments under pressure", "method": {"name": "r²SCAN, from cells of slightly less and more volume with the shape and atoms relaxed, at 0 K", "program": "dft", "known_error": "In our tests of r²SCAN on three strongly magnetic metals, the net moment's fall with pressure was within 12% of the measured one in two of them, but three times too small in YFe₂, and in 29 crystals whose d ln m/d ln V was 1 or more, another meta-GGA found no magnetic order in half, and typically differed by a factor of two in the rest."}, "notes": ["The remaining notes are on the crystal's structure and ground state.", "r²SCAN puts the magnetic metals Cr, Fe and Co too low in energy beside many of their compounds, so one that has been made can seem unstable, most of all where that element is among its competing phases.", "r²SCAN can give a metal moments that are too large, or that the real one lacks, and can choose the wrong order."], "structure": {"origin_choice": 2, "cell": {"a": 4.178, "b": 7.263, "c": 14.507}, "sites": [["Fe", "16f", 0.125, 0.2912, 0.125], ["Fe", "16g", 0.125, 0.125, 0.5418], ["B", "16g", 0.125, 0.125, -0.0001]], "relaxed_in": "r²SCAN", "starting_structure": "a calculated one from the Alexandria database"}, "values": {"log_moment_slope_with_log_volume": 0.79, "hydrostatic_bulk_modulus_GPa": 234}, "measured": ["Measured on Fe2B (I4/mcm): bulk modulus 164 GPa."], "ground_state": {"method": "r²SCAN", "program": "dft", "energy_above_hull_meV_per_atom": 6, "magnetic_order": "ferromagnetic"}, "notes_on_the_results": {"notes": ["With 2% less and more volume (steps of 0.02 in ln V), and the shape and atoms relaxed, in the same magnetic order, the pressure changes by +4.84 and −4.53 GPa, which is a bulk modulus of 234 GPa. Each 1% of volume changes a by 0.34%, b by 0.32% and c by 0.35%.", "The integral of the spin density's size, which is 1.82 μB per atom, changes by −1.67% when squeezed and by +1.51% when stretched, so d ln m/d ln V is 0.79. The net moment changes by −0.069 and +0.058 μB per formula unit.", "The remaining notes are on the crystal's structure and ground state.", "The crystal lies 6 meV per atom above another structure of this formula, a measured one (COD 1511153) in space group I4/mcm."]}, "run_times": {"this_property": ["r²SCAN relaxation in a fixed cell, 6 runs (12 atoms, 768 k-points, spin-polarised): from 18 s (2 steps) to 40 s (4 steps) on 16 vCPUs, summing to 2.6 min."]}}